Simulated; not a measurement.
{"formula": "Ti4C2P", "space_group": "Cmcm", "property": "optical response and colour of a metal", "method": {"name": "r²SCAN", "program": "dft", "known_error": "In our tests on 21 metals, its reflectance near 633 nm missed the measured one by 4 percentage points in the median, but by 19 to 28 in copper, TiN and AuAl₂, and in an earlier test by 38 in VN."}, "notes": ["The spectrum is that of independent particles, without local fields or spin–orbit coupling. The free electrons' damping isn't calculated, but taken as 0.1 eV. The transitions between bands are smeared by 0.1 eV, and their lifetimes, which would smooth peaks and dips, are left out.", "A reflectance is a flat surface's at normal incidence, and the colour is that of its mirror reflection in daylight. They and ε are means over polarisations. The film is free-standing and has that mean ε, and the sunlight is AM1.5G. The sphere is far smaller than the wavelength, and a value for a range is a mean over photon energy.", "The lowest plasmon is taken as the first energy at which ε₁ rises through zero with an ε₂ under 2, or under 5 if that zero is sharp. The strongest peak of energy loss can lie far higher. Over 8 eV ε₁ often grazes zero, so the plasmon can be many eV wide, and another zero could have counted. Its energy hasn't been tested against measurement."], "values": {"unscreened_plasma_energy_of_free_electrons_eV": 2.73, "least_unscreened_plasma_energy_over_polarisations_eV": 2.26, "polarisation_of_plasmon_and_onset": "along a", "lowest_plasmon_eV": 20.59, "interband_onset_eV": null, "reflectance_percent": {"450 nm": 46, "550 nm": 44, "633 nm": 44, "650 nm": 45}, "permittivity_at_633_nm": {"ε1": 4.9, "ε2": 15}, "interband_ε2": {"0.5 eV": 47, "0.75 eV": 48, "1 eV": 38, "1.25 eV": 26, "1.5 eV": 21, "2 eV": 14, "3 eV": 16, "5 eV": 10}, "colour_CIELAB": {"L*": 72, "a*": 0, "b*": -2, "C*": 2}, "sunlight_absorbed_by_an_opaque_piece_percent": 48, "daylight_through_a_10_nm_film_percent": 29, "width_of_hyperbolic_range_eV": 0.0, "absorption_of_a_small_sphere_in_water_um2_per_um3": {"400 to 700 nm": 13, "700 to 1350 nm": 5.9}, "mean_interband_ε2_from_800_to_2500_nm": 36}, "structure": {"cell": {"a": 3.187, "b": 10.205, "c": 10.671}, "sites": [["Ti", "4a", 0, 0, 0], ["Ti", "4c", 0, 0.4299, 0.25], ["Ti", "8f", 0, 0.2647, 0.6089], ["C", "8f", 0, 0.3646, 0.0624], ["P", "4c", 0, 0.1081, 0.25]], "relaxed_in": "r²SCAN", "starting_structure": "a calculated one from the Alexandria database"}, "ground_state": {"method": "r²SCAN", "program": "dft", "energy_above_hull_meV_per_atom": 29, "magnetic_order": "none"}, "notes_on_the_results": {"notes": ["The free electrons' plasma energy is 2.73 eV (3.3 along a, 2.5 along b and 2.3 along c). The plasmon is given for light polarised along a, where the crystal conducts best. That polarisation's ε₁ first rises through zero at 0.50 eV, but with an ε₂ of 47 that is too damped to count as a plasmon. The lowest zero that is sharp, or has little loss, is the plasmon at 20.59 eV.", "For light polarised along a, the ε₂ of the transitions between bands is already over 1 at 0.3 eV, the lowest energy that is looked at, so no onset is given. A clear window, in which it stays under 1 just above the plasmon, is looked for only where the plasmon lies under 5 eV.", "At 633 nm, depending on the polarisation, it reflects 45% along a, 45% along b and 43% along c, a contrast of 2 points.", "The absorption of a small sphere of it in water has no strong, clear peak between 0.5 and 5 eV, but rises to 43 μm² per μm³ by 5 eV. The sphere's plasmon needs ε₁ near −3.5 and a small ε₂.", "From 0.85 eV to 1.71 eV, ε₁ is negative for one polarisation and positive for another, and that is the widest of several such stretches. But to count as hyperbolic it has to be larger in size than ε₂ in both, and no such range is 0.05 eV wide. Within that stretch it comes nearest at 1.12 eV, where ε is −6.4 + 32i along a, −2.6 + 33i along b and 5.4 + 27i along c."]}, "run_times": {"this_property": ["r²SCAN single point with independent-particle optics (14 atoms, 384 k-points, 192-point k-mesh for the optics, 158 bands, k·p interpolation between the k-points): 2.0 min on 4 vCPUs (AMD EPYC)."]}}